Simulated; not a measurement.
{"formula": "Bi2TeO6", "space_group": "P2_1/c", "property": "point defect", "of": {"defect": "Sn on Bi's site"}, "method": {"name": "r²SCAN supercell at one k-point, searched from several starting structures in PBEsol, corrected for its size, and set against HSE06's band edges", "program": "VASP 6.6.1, with our DFT code for the band edges and the permittivity, and pydefect 0.10.1 for the correction"}, "notes": ["Charges from +1 to −1 were calculated, in a supercell of 72 atoms whose images lie 10.9 Å apart. There, at one mean-value k-point, away from Γ, VASP relaxed ten defect structures with PBEsol, and then, with r²SCAN, the best at each charge that the defect held. A relaxation stops, often at its first step in the second functional, once it is predicted to gain under 4 meV more in the first or 8 meV in the second, and that gain is counted. One that runs out of steps may have up to 50 meV left. The size correction (after Kumagai and Oba) uses a static permittivity of 11.3 to 17.4 by axis.", "Only the nearest neighbours are listed, so longer bonds may be left out. In such a compound of Bi, HSE06's gap may be too wide as well as too narrow, and the levels' depths err with it. The edges' error also passes into the formation energies of charged states, and of those with a shallow or localised carrier.", "The remaining notes are on the crystal's structure and ground state.", "With spin–orbit coupling a gap in r²SCAN is usually too narrow, so it needn't be nearer the real one than the gap without."], "caution": "Some of these results are doubtful; see the notes after them.", "structure": {"cell": {"a": 5.453, "b": 6.813, "c": 9.426, "beta": 123.48}, "sites": [["Bi", "4e", 0.2901, 0.1055, 0.7693], ["Te", "2a", 0, 0, 0], ["O", "4e", 0.1354, 0.0913, 0.2248], ["O", "4e", 0.2648, 0.7799, 0.0977], ["O", "4e", 0.3117, 0.1455, 0.0067]], "relaxed_in": "r²SCAN", "starting_structure": "a calculated one from the Open Quantum Materials Database"}, "values": {"host_band_gap_eV": 4.92, "stable_charges": [1, -1], "transition_levels": [{"charges": "+1/-1", "above_valence_band_eV": 2.51, "below_conduction_band_eV": 2.4}], "formation_energy_with_fermi_level_at_valence_band_top_eV": {"+1": -0.03, "0": 2.59, "-1": 5.0}, "formation_energy_with_fermi_level_in_mid_gap_eV": 2.43, "growth_for_these_energies": {"chemical_potentials_from_elements_at_0_K_eV": {"Sn": -5.34, "Bi": -3.51}, "in_equilibrium_with": ["solid TeO₃ from the Materials Project", "solid Bi₆Te₂O₁₅", "solid SnO₂ from the Materials Project", "solid BiTeO₄ from the Materials Project"]}, "capture_of_a_carrier": {"charge_before": 0, "captures": "electron", "zero_phonon_line_eV": 2.51, "relaxation_energy_eV": 1.16, "mean_phonon_energy_meV": 49, "huang_rhys_factor": 23.8, "classical_barrier_to_nonradiative_capture_eV": 0.39, "emission_peak_if_radiative_eV": 1.35, "emission_width_at_300_K_eV": 0.65}}, "ground_state": {"method": "r²SCAN", "program": "our DFT code", "energy_above_hull_meV_per_atom": 27, "magnetic_order": "none"}, "notes_on_the_results": {"notes": ["Aligned by the mean electrostatic potential, HSE06's valence-band top lies 0.60 eV below r²SCAN's, and its conduction-band bottom 0.28 eV above r²SCAN's, whose gap is 4.04 eV with the supercell's settings. These values leave out spin–orbit coupling, which narrows the ground state's gap by 0.40 eV. Unless it is said below, a deep level stays put while those edges move, so its depth changes by that edge's shift.", "The level (+1/−1) takes more than one electron at once (negative U), and there the charge 0 lies 0.11 eV higher.", "At a charge of −1, it has 3 O at 2.19 to 2.27 Å, where Bi had 3 O at 2.18 Å. At a charge of +1, it has 6 O at 2.04 to 2.26 Å, where Bi had 3 O at 2.18 Å, and lies 0.6 Å off the site, and one O atom has moved 1.0 Å towards the defect's site.", "By these energies the crystal can't form from O₂ at 1000 K and 1 bar (−1.10 eV for O), so, of the growths that its competing phases allow, the one that needs the least of that gas is taken, whether or not it is the best. These energies put the crystal 3 meV per atom above its competing phases of other formulas, which is within the functional's error, so it is taken as level with them, which narrows the chemical potentials' range or fixes them.", "At a charge of 0 the defect can capture an electron from the conduction-band bottom, which frees 2.51 eV. The atoms then move, by 5.8 amu^½ Å in mass-weighted distance, and give 1.16 eV to phonons, so the emission peaks at 1.35 eV. Of that relaxation, 0.32 eV is the correction for the cell's size, mostly for the ions' polarisation beyond it. The motion and its forces are only those within the cell. By the forces that set off that motion, the phonons' mean energy is 49 meV, and so the Huang–Rhys factor is 24. That makes the band 0.56 eV wide at half its height in the cold, and 0.65 eV at 300 K. The two states' parabolas cross 0.39 eV up, which is the classical barrier to capture without light. Any error in HSE06's gap passes into these energies. This capture is at the level (0/−1), 2.41 eV above the valence-band top and 2.51 eV below the conduction-band bottom. That isn't among the levels above, since the state at a charge of 0 misses being stable by 0.11 eV where it comes nearest. In that state, with one unpaired electron and 47% of the atoms' spin on one Sn, it has 5 O at 2.09 to 2.50 Å, where Bi had 4 O at 2.17 to 2.65 Å. Stiff modes rule the phonons' mean energy, so the Huang–Rhys factor is a lower bound. The electron is taken from its band's edge, though by this method it first traps itself in this crystal, by 0.78 eV, which would lower the zero-phonon line by as much. In our tests in GaN, this method's emission peaks were 0.15 to 0.9 eV too low.", "With the Fermi level less than 0.03 eV above the valence-band top its energy is below zero, so it would form until it had pushed the Fermi level back.", "The remaining notes are on the crystal's structure and ground state.", "The crystal's relaxation moved far from the starting structure.", "The crystal lies 27 meV per atom above another structure of this formula, one from our own calculations in space group P2_1/c too but with its atoms arranged differently.", "Another structure of this formula, one from the Materials Project in space group Cmce, lies 19 meV per atom below the crystal.", "Without spin–orbit coupling, a wide gap in r²SCAN of an oxide of Bi is typically within about 10% of the measured edge of absorption."], "on_the_method": {"known_error": "Twenty donors' levels were 0.15 eV from measured ones on average, but the seven deeper than 0.1 eV were 0.4 off and the worst 1.4; formation energies were 0.5 eV off for Schottky and Frenkel pairs, nearly all in halides, and a like calculation of neutral oxygen vacancies was 0.8 eV off."}}, "run_times": {"this_property": ["Our DFT code, r²SCAN single point (18 atoms, 36 k-points): 10 s on 4 vCPUs (AMD EPYC).", "Our DFT code, HSE06 single point with band energies (18 atoms, 24 k-points, bands at 3 k-points): 87 s on 16 vCPUs (AMD EPYC).", "Our DFT code, r²SCAN single point with band energies (18 atoms, 72 k-points, bands at 4 k-points): 21 s on 4 vCPUs (AMD EPYC).", "Our DFT code, r²SCAN DFPT Γ-point phonons, permittivity and Born charges with their ground state (18 atoms, 36 k-points, further k-points of its own for the field's response): 46 s on 16 vCPUs (AMD EPYC).", "pydefect, finite-size charge corrections, 11 runs: 2 to 3 s each on 4 vCPUs (AMD EPYC), summing to 26 s.", "Its runs, timed or not, include those on the perfect crystal, and any on an element, but not those behind its hull of competing phases."]}}